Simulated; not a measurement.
{"formula": "RbCuInF6", "space_group": "Imma", "property": "effective masses", "method": {"name": "r²SCAN without spin–orbit coupling or phonons, as the bare bands' conductivity masses, averaged over each edge's carriers at 300 K", "program": "The DFT code and BoltzTraP2 26.3.1"}, "notes": ["A carrier's mass is the harmonic mean over directions.", "The distance to the next band is the least at one k-point, among the states within 0.1 eV of the edge.", "Spin–orbit coupling on its heavy atoms can change the masses markedly.", "The moments are held in their order, which a real crystal may have lost at 300 K. Another order, even of nearly the same energy, can halve or double a heavy mass.", "Coordinates of k are in the reciprocal axes of the conventional cell.", "The remaining notes are on the crystal's structure and ground state.", "r²SCAN can choose the wrong magnetic order, or give one to a crystal that really has none."], "caution": "Some of these results are doubtful; see the notes after them.", "structure": {"cell": {"a": 7.139, "b": 7.782, "c": 10.969}, "sites": [["Rb", "4e", 0, 0.25, 0.5623], ["Cu", "4c", 0.25, 0.25, 0.25], ["In", "4a", 0, 0, 0], ["F", "4e", 0, 0.25, 0.2955], ["F", "4e", 0, 0.25, 0.9256], ["F", "16j", 0.2169, 0.0616, 0.1164]], "relaxed_in": "r²SCAN", "starting_structure": "a calculated one from the Alexandria database"}, "values": {"electron_mass_mₑ": 7.7, "electron_masses_by_direction_mₑ": {"along a": 3.6, "along b": 18, "along c": 19}, "electron_density_of_states_mass_mₑ": 7.3, "effective_density_of_conduction_states_at_300_K_per_cm3": 5e+20, "conduction_bottom_at": "zone-boundary point k = (0.5, 0, 0.5)", "distance_to_the_next_conduction_band_of_its_spin_eV": 2.02, "hole_mass_mₑ": 17, "hole_masses_by_direction_mₑ": {"along c": 12, "along b": 15, "along a": 49}, "hole_density_of_states_mass_mₑ": 10, "effective_density_of_valence_states_at_300_K_per_cm3": 8.2e+20, "valence_top_at": "Γ", "distance_to_the_next_valence_band_of_its_spin_eV": 0.65}, "ground_state": {"method": "r²SCAN", "program": "dft", "energy_above_hull_meV_per_atom": 37, "magnetic_order": "antiferromagnetic"}, "notes_on_the_results": {"notes": ["The gap of these bands, 1.19 eV, is well under HSE06's, 4.47, but HSE06 can overstate the gaps of such compounds, so either may be the nearer.", "The remaining notes are on the crystal's structure and ground state.", "Without a U, the gap in r²SCAN of a compound with moments on an open d shell can be several times too narrow."], "on_the_method": {"known_error": "We have no test on magnets or on bands as narrow as its electrons' and holes', whose masses depend strongly on the functional, and whose real carriers often hop as small polarons."}}, "run_times": {"this_property": ["r²SCAN single point with band energies, 4 runs (18 atoms, 128 k-points, spin-polarised): from 23 s (bands at 57 k-points) to 1.9 min (bands at 320 k-points) on 16 vCPUs (Intel Xeon), summing to 4.8 min.", "BoltzTraP2, band interpolation and Boltzmann transport (18 atoms, 4 bands, 308 irreducible k-points): 3 s on 4 vCPUs (AMD EPYC).", "Together these used 76 vCPU-minutes."]}}